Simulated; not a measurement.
{"formula": "Ba2Ni7P4", "space_group": "Pmn2_1", "property": "relaxed structure and formation energy", "method": {"name": "r²SCAN", "program": "dft", "known_error": "On compounds other than oxides and halides in our tests, it missed measured formation enthalpies by 0.06 eV per atom and volumes by 1.6% on average. Its competing phases and elements may have used any of our builds. Put on one zero, their energies agreed within 0.13 meV per atom in nine of ten, but about one magnetic run in fifty ended in another state."}, "notes": ["A learned potential took the relaxation's first steps, and DFT finished it. No distortion of lower symmetry was looked for, except any that an order of spins or orbitals brings, so the crystal may be unstable against one.", "The hull is built from a list of measured and predicted phases of these elements, in the same method. Most of those were relaxed by a learned potential and then loosely by DFT, which in a few left the potential's cell as it was.", "In our tests the cohesive energies of 22 transition metals missed by 0.4 eV per atom on average, and a compound carries its elements' errors in proportion.", "The states at the Fermi level are averaged over about 0.1 eV.", "A label such as Ba1 counts that element's sites, in the structure's order.", "The formation energy is relative to bcc Ba, ferromagnetic fcc Ni and black P (measured enthalpies usually start from red P or else from white P, which lies higher).", "Our list of phases has no other structure of this formula, so none was compared."], "structure": {"cell": {"a": 3.724, "b": 9.411, "c": 11.57}, "sites": [["Ba", "2a", 0, 0.0833, 0], ["Ba", "2a", 0, 0.395, 0.1756], ["Ni", "2a", 0, 0.1021, 0.6917], ["Ni", "2a", 0, 0.1798, 0.4119], ["Ni", "2a", 0, 0.4183, 0.4889], ["Ni", "2a", 0, 0.4317, 0.8649], ["Ni", "2a", 0, 0.7455, 0.0738], ["Ni", "2a", 0, 0.7504, 0.2829], ["Ni", "2a", 0, 0.8715, 0.7828], ["P", "2a", 0, 0.0011, 0.2755], ["P", "2a", 0, 0.3303, 0.6762], ["P", "2a", 0, 0.6471, 0.4519], ["P", "2a", 0, 0.6792, 0.8946]], "relaxed_in": "r²SCAN", "before_relaxation": {"source": "a guess, made by putting other elements into another crystal's structure, and relaxing or resizing it with learned potentials", "space_group": "Pmn2_1", "cell": {"a": 3.721, "b": 9.449, "c": 11.528}, "sites": [["Ba", "2a", 0, 0.0842, 0], ["Ba", "2a", 0, 0.3982, 0.1746], ["Ni", "2a", 0, 0.1015, 0.6936], ["Ni", "2a", 0, 0.1773, 0.4108], ["Ni", "2a", 0, 0.4156, 0.4866], ["Ni", "2a", 0, 0.4296, 0.8634], ["Ni", "2a", 0, 0.7486, 0.0727], ["Ni", "2a", 0, 0.7489, 0.2823], ["Ni", "2a", 0, 0.8696, 0.7795], ["P", "2a", 0, 0.0003, 0.276], ["P", "2a", 0, 0.3291, 0.6756], ["P", "2a", 0, 0.6445, 0.4512], ["P", "2a", 0, 0.6795, 0.8942]]}}, "values": {"formation_energy_eV_per_atom": -0.701, "energy_above_hull_meV_per_atom": 64, "cohesive_energy_eV_per_atom": 4.56, "band_gap_eV": 0.0, "states_at_fermi_level_per_eV_per_atom": 0.65, "unenhanced_sommerfeld_coefficient_mJ_per_K2_per_mol_of_atoms": 1.53, "density_g_per_cm3": 6.63, "volume_Å3_per_atom": 15.6, "magnetic_order": "none", "dimensions_of_bonding": 3, "is_polar": true, "nearest_neighbours_Å": {"Ni–P": 2.16, "Ba–P": 3.19}, "neighbours": {"Ba1": "5 P (2 at 3.20, 1 at 3.28 and 2 at 3.29 Å) and 6 Ni at 3.21 to 3.38 Å [1 more P at 3.99 Å]", "Ba2": "6 P (2 at 3.19, 2 at 3.21 and 2 at 3.22 Å) [distorted BaP₆ trigonal prism; 2 more P at 3.88 to 3.98 Å]", "Ni1": "3 P (1 at 2.16 and 2 at 2.31 Å) and 5 Ni (1 at 2.41, 2 at 2.55 and 2 at 2.72 Å)", "Ni2": "3 P (2 at 2.30 and 1 at 2.31 Å) and 5 Ni (1 at 2.41, 2 at 2.44 and 2 at 2.73 Å)", "Ni3 and Ni6": "4 P at 2.18 to 2.36 Å and 5 Ni at 2.41 to 2.74 Å [NiP₄ tetrahedron, angles 104 to 122°]", "Ni4": "4 P (2 at 2.24, 1 at 2.35 and 1 at 2.38 Å) and 4 Ni (2 at 2.70 and 2 at 2.74 Å) [NiP₄ tetrahedron, angles 105 to 122°]", "Ni5": "3 P (1 at 2.16 and 2 at 2.32 Å) and 7 Ni at 2.42 to 2.73 Å", "Ni7": "3 P (2 at 2.22 and 1 at 2.23 Å) and 3 Ni (1 at 2.41 and 2 at 2.44 Å)", "P1": "6 Ni (2 at 2.22, 3 at 2.31 and 1 at 2.36 Å) and 3 Ba (1 at 3.28 and 2 at 3.29 Å)", "P2": "7 Ni at 2.16 to 2.38 Å and 2 Ba at 3.19 Å", "P3": "4 Ni (1 at 2.18, 1 at 2.20 and 2 at 2.24 Å) and 4 Ba (2 at 3.20 and 2 at 3.21 Å) [PNi₄Ba₄ square antiprism]", "P4": "7 Ni at 2.16 to 2.35 Å and 2 Ba at 3.22 Å"}, "shortest_distances_of_other_pairs_Å": {"Ba–Ba": 3.57}, "lowest_mixture_of_other_formulas": [{"formula": "BaNi9P5", "space_group": "P6_3/mmc", "share_of_atoms": 0.577, "formation_energy_eV_per_atom": -0.716, "structure_is_from": "the Materials Project"}, {"formula": "BaNiP", "space_group": "Cmce", "share_of_atoms": 0.346, "formation_energy_eV_per_atom": -1.016, "structure_is_by_analogy": true}, {"formula": "Ni", "share_of_atoms": 0.077}], "energy_above_that_mixture_meV_per_atom": 64}, "notes_on_the_results": {"notes": ["Through its 5 P, Ba1 shares edges with 3 Ba and 5 Ni, and corners with 6 Ba (Ba–P–Ba 107 to 145°) and 16 Ni. Through its 6 P, Ba2 shares faces with 2 Ba, edges with 1 Ba and 9 Ni, and corners with 2 Ba (Ba–P–Ba 107°) and 18 Ni. Through its 3 to 4 P, each Ni shares edges with 1 to 4 Ba and 3 to 5 Ni, and corners with 4 to 6 Ba and 10 to 12 Ni (Ni–P–Ni 75 to 157°).", "The relaxed crystal is itself among the listed phases, one built by analogy with a form of Ca₂Ni₇P₄.", "No lower state came from starting with parallel or opposed spins. The first, coarse run had moments, which died in the relaxation."]}, "run_times": {"relaxation_and_ground_state": ["The learned potential PET-OMat, first guess at the structure, which DFT may not use (26 atoms): 7 s on 4 vCPUs (AMD EPYC).", "r²SCAN single point, 3 runs (26 atoms): from 95 s (84 k-points, light settings) to 1.9 min (24 k-points, spin-polarised) on 4 vCPUs (Intel Xeon), summing to 5.1 min.", "r²SCAN single point, 10 runs: from 10 s (26 atoms, 96 k-points, light settings) to 2.3 min (52 atoms, 40 k-points, spin-polarised, light settings) on 16 vCPUs, summing to 9.7 min.", "r²SCAN relaxation, 2 runs (26 atoms, 96 k-points, spin-polarised, 5 steps): 48 s to 4.2 min each on 16 vCPUs.", "r²SCAN single point with band energies (26 atoms, 126 k-points, bands at 117 k-points): 99 s on 16 vCPUs (Intel Xeon).", "Together these used 4.7 vCPU-hours."]}}